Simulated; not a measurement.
{"material": "amorphous C₅₅H₃₃Si₁₂ at 2.372 g/cm³", "nominal_atomic_percent": {"C": 55.0, "H": 33.0, "Si": 12.0}, "how_its_cells_were_made": "Learned potentials (NEPs) cooled 6 melts of about 132 atoms (starting temperature 4000 K) at 8.8 to 35 K/ps, at the stated density. Of several coolings of each, the amorphous one of lowest energy was annealed by the learned potential PET-MAD. The amorphous ones were 4 from NEP89. VASP, in r²SCAN+rVV10 without spin, then relaxed each glass's atoms at 0 K. Springs hindered gas molecules from forming while it was hot. The density is an input. So fast a quench leaves far more dangling bonds than a real film has, and the composition may really crystallise or unmix.", "cell": "Number 1 of 4. One cell's values scatter about the glass's.", "atoms_in_the_cell": {"C": 73, "H": 44, "Si": 16}, "structure": {"method": "A learned potential's quench, last relaxed in r²SCAN+rVV10 by our DFT code.", "cubic_cell_side_angstrom": 9.863, "positions_angstrom": {"C": [[7.18, 7.44, 1.29], [1.59, 9.53, 7.7], [7.8, 9.36, 7.29], [5.05, 6.19, 1.27], [6.39, 1.21, 1.92], [1.77, 2.17, 1.81], [3.69, 2.52, 0.12], [5.29, 4.39, 8.38], [4.67, 7.63, 7.0], [5.2, 2.95, 8.1], [7.47, 0.28, 6.03], [0.25, 3.15, 7.73], [2.27, 8.73, 2.09], [1.32, 7.77, 1.41], [4.32, 1.34, 3.02], [3.11, 8.37, 5.36], [9.36, 6.47, 4.16], [4.25, 2.13, 8.71], [5.35, 9.17, 8.75], [8.81, 0.23, 3.36], [3.15, 6.97, 9.84], [7.17, 8.45, 0.24], [9.56, 1.4, 3.27], [3.55, 6.26, 1.26], [5.71, 7.42, 1.82], [8.82, 9.79, 1.07], [8.09, 9.38, 9.82], [5.97, 2.35, 7.0], [0.62, 6.51, 2.11], [4.7, 8.94, 7.54], [1.63, 1.42, 9.38], [8.21, 0.15, 8.56], [8.6, 9.23, 2.3], [4.22, 3.53, 0.89], [7.14, 7.84, 3.76], [6.18, 8.21, 9.16], [3.44, 9.69, 5.71], [3.58, 1.1, 7.94], [8.11, 5.1, 1.13], [7.82, 3.68, 3.22], [9.5, 2.38, 4.39], [7.48, 6.23, 8.92], [5.7, 7.84, 3.31], [2.31, 4.78, 4.37], [1.74, 9.11, 3.43], [8.08, 7.83, 2.49], [1.95, 8.09, 4.5], [6.85, 3.1, 5.95], [9.21, 1.07, 8.46], [9.12, 4.2, 0.6], [9.28, 6.94, 2.85], [3.45, 3.26, 5.99], [4.04, 0.11, 6.93], [2.3, 0.78, 8.31], [0.26, 1.21, 9.54], [3.71, 7.35, 6.04], [8.24, 5.45, 7.91], [9.55, 1.8, 7.23], [0.64, 6.68, 9.21], [4.83, 4.41, 3.58], [1.75, 7.51, 9.85], [2.14, 3.88, 5.57], [5.51, 6.65, 7.51], [5.46, 5.26, 7.12], [9.73, 0.96, 0.98], [0.5, 1.57, 2.07], [7.35, 4.76, 2.31], [7.68, 6.23, 0.46], [2.36, 2.02, 0.52], [9.16, 3.8, 3.96], [3.29, 4.18, 3.38], [6.38, 7.01, 8.5], [5.61, 1.71, 3.1]], "H": [[3.59, 2.23, 5.66], [2.18, 8.66, 7.46], [2.12, 0.21, 3.74], [5.94, 1.64, 1.02], [5.0, 5.4, 4.01], [5.08, 7.18, 3.92], [4.4, 4.69, 8.93], [3.24, 6.79, 2.15], [5.2, 8.25, 1.31], [7.07, 5.66, 2.87], [7.43, 1.45, 1.9], [9.22, 3.29, 1.18], [1.78, 8.5, 9.43], [8.7, 8.76, 7.1], [6.4, 0.35, 5.86], [7.04, 8.61, 7.38], [3.31, 8.43, 2.15], [6.29, 0.13, 1.82], [3.02, 0.62, 5.12], [2.26, 9.62, 1.44], [7.57, 2.96, 8.76], [3.53, 3.25, 7.06], [3.3, 6.31, 8.98], [2.35, 4.68, 8.11], [5.31, 1.68, 6.45], [2.06, 7.12, 4.03], [5.32, 6.19, 0.22], [2.7, 5.75, 4.65], [0.43, 8.37, 1.29], [9.58, 7.14, 9.6], [3.83, 7.8, 9.7], [4.12, 0.59, 2.24], [4.29, 3.79, 5.57], [7.98, 2.81, 2.59], [4.68, 5.1, 6.4], [6.12, 4.64, 9.04], [5.34, 0.26, 9.24], [0.74, 9.21, 8.29], [5.23, 8.82, 3.4], [0.69, 9.25, 3.29], [6.6, 1.64, 7.55], [1.01, 2.92, 8.47], [3.46, 6.32, 5.86], [9.0, 4.32, 4.92]], "Si": [[7.13, 4.91, 6.42], [6.21, 3.18, 4.15], [1.38, 2.27, 5.01], [2.84, 4.57, 1.56], [0.74, 5.29, 0.66], [8.73, 3.85, 8.69], [8.32, 1.93, 5.84], [7.79, 6.65, 5.06], [5.5, 4.52, 1.82], [0.66, 5.19, 3.58], [0.78, 0.5, 6.27], [0.08, 6.41, 7.42], [1.3, 4.51, 7.05], [0.2, 7.96, 5.5], [8.12, 9.12, 4.73], [2.84, 2.38, 3.28]]}}, "density": {"method": "It's an input.", "g_per_cm3": 2.37}, "pressure": {"method": "The static pressure at that density, in r²SCAN+rVV10 by our DFT code.", "known_error": "It was within 1.5 GPa of VASP's in 19 films. It depends on the quench, and isn't a prediction of a deposited film's stress.", "caution": "Some of these results are doubtful; see the notes after them.", "gpa": 15.2, "notes_on_the_results": {"caution": ["At this density the quenched network is strongly compressed, so the values below aren't those of a film that is free of stress."]}}, "thermal_conductivity": {"method": "Calculated by the harmonic theory of Allen and Feldman, in r²SCAN+rVV10 without spin, by our plane-wave PAW DFT code. That relaxed the cell's atoms again at its volume, to 0.003 eV/Å, and found its force constants by perturbation theory, at 500 eV and the k-point (¼, ¼, ¼). They were interpolated to 4×4×4 wavevectors. The long-ranged forces of the Born charges are left out in this cell, where the filled and empty levels at that k-point, which may be a defect's, lie within 0.5 eV, and the levels there are smeared by 0.05 eV. A mode's diffusivity sums its couplings to the others by the heat flux, and we gave that sum's delta function a Gaussian's standard deviation of 2.3 meV, which is four spacings of the lower half of the modes. The modes have Bose–Einstein statistics, and the structure is frozen at every temperature. Anharmonicity, the long free paths of sound waves, any electrons' heat and a film's interfaces are left out.", "known_error": "It failed its check, and can read far too low. For 17 films of silicon nitride, silicon and carbon at room temperature, it gave a median 0.7 of the measured value, and 0.4 to 1.0 for eight in ten. It told them apart no better than one constant does. Hydrogenated silicon came out at a third of the measured value, and a bulk diamond-like carbon at under a tenth. Three carbon films read 0.8 to 1.5 at room temperature, and 0.4 to 0.9 at 100 K.", "cautions": ["Some of these results are doubtful; see the notes after them."], "at_300_k_w_per_m_k": 1.05, "along_x_y_and_z_at_300_k_w_per_m_k": [1.12, 0.95, 1.09], "by_temperature_w_per_m_k": {"100 K": 0.383, "150 K": 0.617, "200 K": 0.802, "250 K": 0.944, "300 K": 1.05, "400 K": 1.21, "500 K": 1.3, "600 K": 1.37}, "notes_on_the_results": {"cautions": ["In this cell, halving or doubling the Gaussian changes the value at 100 K by 13%."]}}, "notes_on_the_results": {"remarks": ["2 of the 6 melts ended with crystallites or stacked layers, and are left out."]}, "run_times": ["r²SCAN+rVV10 relaxation, perturbation theory and Allen–Feldman sums in our DFT code (133 atoms): 658 s on 16 vCPUs (AMD EPYC)."]}